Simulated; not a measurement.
{"formula": "Cs3Ti2Br9", "space_group": "Cmc2_1", "property": "magnetic ground state among collinear orders", "method": {"name": "r²SCAN+U+rVV10 (U = 1.4 eV on Ti)", "program": "dft", "known_error": "On oxides and halides with a U in our tests, it told rightly whether a magnet has a net moment or is an antiferromagnet in 158 of 184, missed measured ordered moments by 0.3 μB on average, and gave an order to 10 of 11 that really have none. Its competing phases and elements may have used one too. Put on one zero, their energies agreed within 0.13 meV per atom in nine of ten, but about one magnetic run in fifty ended in another state."}, "notes": ["The moments are spins alone, and a site's is that within a sphere whose radius is about 0.4 of its atom's shortest bond.", "A label such as Ti2 counts that element's sites, in the structure's order.", "In our tests on five chlorides and bromides, the gap in r²SCAN with a U was up to 1.5 eV too narrow.", "A U can give moments to a compound with one d electron that really has none, as it does the metal SrVO₃, and VO₂, whose ions really pair.", "With a U, an order of the d orbitals can distort a crystal far more than it really does."], "caution": "Some of these results are doubtful; see the notes after them.", "values": {"magnetic_order": "ferromagnetic", "kind_of_order_is_decided_in_this_method": false, "net_moment_μB_per_formula_unit": 2.0, "magnetisation_T": 0.05, "site_moments_μB": {"Ti2": 0.86, "Ti1": 0.85}, "list_of_orders": [{"order": "spins opposed in none of the Ti1–Ti2 pairs at 3.50 Å, none at 7.27 Å and all at 7.39 Å", "energy_meV_per_magnetic_atom": -0.1}, {"order": "spins opposed in none of the Ti1–Ti2 pairs at 3.50 Å, all at 7.27 Å and half at 7.39 Å", "energy_meV_per_magnetic_atom": -0.1}, {"order": "spins opposed in none of the Ti1–Ti2 pairs at 3.50 Å, none at 7.27 Å and half at 7.39 Å", "energy_meV_per_magnetic_atom": -0.1}, {"order": "spins opposed in none of the Ti1–Ti2 pairs at 3.50 Å, all at 7.27 Å and none at 7.39 Å", "energy_meV_per_magnetic_atom": -0.1}, {"order": "parallel spins", "energy_meV_per_magnetic_atom": 0}, {"order": "spins opposed in all of the Ti1–Ti2 pairs at 3.50 Å, all at 7.27 Å and half at 7.39 Å", "energy_meV_per_magnetic_atom": 1.6}]}, "structure": {"cell": {"a": 7.521, "b": 13.164, "c": 18.818}, "sites": [["Cs", "4a", 0, 0.0057, 0], ["Cs", "4a", 0, 0.3275, 0.3277], ["Cs", "4a", 0, 0.3349, 0.6737], ["Ti", "4a", 0, 0.3378, 0.0942], ["Ti", "4a", 0, 0.3404, 0.9084], ["Br", "4a", 0, 0.1726, 0.1634], ["Br", "4a", 0, 0.1762, 0.8384], ["Br", "4a", 0, 0.4966, 0.0029], ["Br", "8b", 0.2359, 0.2592, 0.0003], ["Br", "8b", 0.2435, 0.4216, 0.8378], ["Br", "8b", 0.2497, 0.4141, 0.1628]], "relaxed_in": "r²SCAN+U+rVV10 (U = 1.4 eV on Ti)", "starting_structure": "a calculated one from the Materials Cloud three-dimensional crystals database, as copied in the data set Massive Atomic Diversity"}, "ground_state": {"method": "r²SCAN+U+rVV10", "program": "dft", "energy_above_hull_meV_per_atom": 0}, "notes_on_the_results": {"notes": ["By their coarse meshes of k-points, the list's energies can be several meV off.", "The crystal's relaxation began in space group P6_3/mmc with 28 atoms in the primitive cell, and didn't keep that symmetry.", "The magnetic order is undecided, since the lowest states are too close to rank with confidence. One of them has opposed spins and no net moment, and the values are for another.", "No state is clearly lower than this one, of those found from 15 collinear starts. The list's distances and energies, per Ti, are from rougher runs with fewer k-points, on the structure relaxed from parallel spins. With the two compared states relaxed and with the full k-points, the lowest of them lies 0.1 meV per Ti below this state, which is too little to count. The gap depends on the order: in r²SCAN+U+rVV10 and on the same k-points, another state, with opposed spins and no net moment, has a gap that is 0.06 eV wider. In the rougher runs, an opposed order at −0.1 meV per Ti has a gap in r²SCAN+U+rVV10 that is 0.14 eV wider than parallel spins'. The list leaves out further states, from −0.1 up.", "The electrons with a U may settle in several states, and this is the lowest that a search found in this cell. The orbitals with a U have less symmetry than the starting structure, and the atoms were free to follow. A run that starts from free atoms' orbitals, with high parallel spins, ends instead in a metal. That lies 41 meV per atom above the lowest state that a search of the orbitals finds, with both on a starting guess that a learned potential had relaxed and DFT hadn't."]}}